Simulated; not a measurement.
{"formula": "Al4Sb3As", "space_group": "P-43m", "property": "a dopant's or impurity's charge states, levels and formation energy", "of": {"defect": "N on Sb's site"}, "series": ["Guests on Sb's site in Al4Sb3As (P-43m)", "N on Sb's site in different crystals"], "results": {"r²SCAN+rVV10": {"method": {"name": "r²SCAN+rVV10 supercell at one k-point, searched from several starting structures in PBEsol, corrected for its size, and set against HSE06's band edges, with the energies of the states that are stable or nearly so from a larger supercell of 96 atoms at four k-points", "program": "VASP 6.6.1 for the supercells and the alignment of the band edges, and our DFT code for the host's permittivities, gap in HSE06 and competing phases, with our own scripts for the search, the relaxations and the size correction", "known_error": "As it's run here, against 16 measured levels of s and p elements on a site (12 in Si or Ge), this method was 0.09 eV off on average, or 7% of the gap (34% at worst), where guessing mid-gap is 31% off. That passed our mark. It gave no value for 2 more. The tests of the method as it's run here weren't blind: the calculation, and our rules for which values count, were refined after results on those cases had been seen, though nothing was fitted to them. Formation energies were checked only for 8 interstitial 3d metals in Si, and were 0.43 eV (16%) from measured ones on average, and mostly too low.", "formation_energies": "They are VASP's, all raised by 0.21 eV, which is our DFT code's difference from it on single points at a charge of 0, each with its own elements. That is because VASP's PAW files here are lighter."}, "values": {"host_band_gap_in_HSE06_eV": 1.42, "stable_charges": [0], "transition_levels": [], "formation_energy_with_fermi_level_at_valence_band_top_eV": {"0": 2.9, "-1": 4.45, "-2": 6.22}, "formation_energy_with_fermi_level_in_mid_gap_eV": 2.9, "growth_for_these_energies": {"favours_the_defect": "most", "chemical_potentials_from_elements_at_0_K_eV": {"N": -2.87, "Sb": 0.0}, "in_equilibrium_with": ["the phases into which the crystal would decompose, in its place", "solid AlSb from the Materials Project", "solid AlN from the Materials Project"]}}, "bader_charges": {"method": "Bader's partition of r²SCAN+rVV10's density in our DFT code, on VASP's structures and spins, in units of e. They are usually much smaller than formal charges.", "by_the_cell's_charge": {"0": {"guest": -2.47, "atom_that_it_replaces": -1.87, "nearest_neighbours": [{"element": "Al", "count": 4, "mean_charge": 1.98, "in_the_perfect_crystal": 1.91}]}}}, "second_code": {"method": "Our DFT code repeated the stable states in r²SCAN+rVV10 as single points on VASP's structures and spins, with its own PAW files and its own energies of the elements. It then searched each for a lower electronic state, with the spin free and the atoms held. The structures, the band edges, any change in a larger supercell and any hydrogen-like estimate are taken from the first calculation, so those aren't checked.", "formation_energy_from_the_elements_in_mid_gap": {"dft_eV": 0.04, "difference_as_percent": 119.6}, "search_by_charge": {"0": "It found no state more than 0.05 eV lower."}}}, "HSE06": {"method": {"name": "HSE06 supercell at one k-point, with the atoms relaxed from where r²SCAN+rVV10 left them after a search in PBEsol, and corrected for its size, with r²SCAN+rVV10's changes of energy in a larger supercell of 96 atoms at four k-points", "program": "Our DFT code, after the semilocal runs in VASP 6.6.1, with our own scripts for the search, the relaxations and the size correction", "known_error": "As it's run here, against 18 measured levels of s and p elements on a site (13 in Si or Ge), this method was 0.08 eV off on average, or 9% of the gap (36% at worst), and mostly too high, where guessing mid-gap is 32% off. That passed our mark. The tests of the method as it's run here weren't blind: the calculation, and our rules for which values count, were refined after results on those cases had been seen, though nothing was fitted to them."}, "values": {"host_band_gap_eV": 1.42, "stable_charges": [0], "transition_levels": []}}, "DD-RSH-CAM": {"method": {"name": "DD-RSH-CAM supercell at one k-point, with the atoms relaxed from where r²SCAN+rVV10 left them after a search in PBEsol, and corrected for its size, with r²SCAN+rVV10's changes of energy in a larger supercell of 96 atoms at four k-points", "program": "Our DFT code, after the semilocal runs in VASP 6.6.1, with our own scripts for the search, the relaxations and the size correction", "known_error": "As it's run here, against 16 measured levels of s and p elements on a site (13 in Si or Ge), this method was 0.10 eV off on average, or 10% of the gap (42% at worst), and mostly too high, where guessing mid-gap is 31% off. That passed our mark. It gave no value for 2 more. The tests of the method as it's run here weren't blind: the calculation, and our rules for which values count, were refined after results on those cases had been seen, though nothing was fitted to them."}, "values": {"host_band_gap_eV": 1.47, "stable_charges": [0], "further_charges_may_be_stable": true, "transition_levels": []}}}, "formation_energy_from_the_elements_in_mid_gap": {"about": "The guest comes from its element at 0 K, and any atom that it replaces returns to its own, so no compound limits their chemical potentials. The Fermi level is in the middle of HSE06's gap, and each method has its own lowest charge there. The elements have r²SCAN's structures and magnetic orders in each method, but for weak moments and moves worth under 0.05 eV, and any change that r²SCAN found in a larger supercell is added in each. Unless it's noted otherwise, the r²SCAN and rev-vdW-DF2 values are VASP's, shifted by our DFT code's difference from it on single points in r²SCAN. The HSE06 value comes from the same code and supercells as its levels, with no dispersion forces. The rev-vdW-DF2 value comes from single points in VASP on r²SCAN's structures and spins, at each charge within 0.5 eV of the lowest in r²SCAN. HSE06's and rev-vdW-DF2's formation energies haven't been checked against measurements. The shift of VASP's values is 0.21 eV upwards.", "r²SCAN+rVV10": {"program": "VASP, shifted towards our DFT code", "charge": 0, "energy_eV": 0.04}, "HSE06": {"program": "our DFT code", "charge": 0, "energy_eV": 0.43, "by_charge_with_fermi_level_at_valence_band_top_eV": {"0": 0.43}}, "rev-vdW-DF2": {"program": "VASP, shifted towards our DFT code", "charge": 0, "energy_eV": -0.48}, "agreement": {"on_the_sign": "they disagree", "spread_eV": 0.91, "spread_as_percent_of_the_mean_size": 287}}, "explaining_quantities": {"about": "These are for the first supercell, and the charges that came out stable, except those whose energy is only an estimate. Each functional relaxes from the last one's structure, and stops once it's predicted to gain under 8 meV more (16 in r²SCAN, after its first step), so distances may be a few hundredths of an Å off its own minimum, or still the last one's. One k-point can split bonds that should be equal, by as much as 6% for a soft centre in a narrow gap, and so a splitting of that size doesn't show a real distortion. A guest's move off its site may be false too. Orbitals are Kohn–Sham ones at the supercell's one k-point, which misses the band edges, and count from that functional's own valence-band top with no correction for the cell's charge, so they aren't transition levels. The nearest atoms needn't all be bonded.", "host_band_edges_on_r²SCAN+rVV10's_structure_with_the_mean_potentials_aligned": {"r²SCAN+rVV10": {"valence_band_top_eV": 0.0, "conduction_band_bottom_eV": 1.13}, "HSE06": {"valence_band_top_eV": -0.26, "conduction_band_bottom_eV": 1.17}}, "host_static_permittivity_in_r²SCAN_principal_values": [11.3, 11.3, 11.3], "r²SCAN+rVV10": {"moments_and_shares": "within VASP's atomic spheres", "nearest_atoms_of_the_replaced_atom_Å": {"Al": [2.65, 2.65, 2.65, 2.65]}, "by_charge": {"0": {"no_atom_moved_in_this_functional": true, "nearest_atoms_Å": {"Al": [2.03, 2.03, 2.03, 2.04]}, "guest_off_its_site_Å": 0.01, "largest_move_of_a_host_atom_Å": 0.63, "the_cell's_moment_μB": 0, "highest_filled_orbital": {"eV": -0.38, "percent_on_the_guest": 0}, "lowest_empty_orbital": {"eV": 1.36, "percent_on_the_guest": 11}}}}, "HSE06": {"moments_and_shares": "Hirshfeld's and Voronoi's, in our DFT code", "nearest_atoms_of_the_replaced_atom_Å": {"Al": [2.65, 2.65, 2.65, 2.65]}, "by_charge": {"0": {"nearest_atoms_Å": {"Al": [2.03, 2.03, 2.03, 2.04]}, "guest_off_its_site_Å": 0.01, "largest_move_of_a_host_atom_Å": 0.62, "the_cell's_moment_μB": 0, "highest_filled_orbital": {"eV": -0.42, "percent_on_the_guest": 0}, "lowest_empty_orbital": {"eV": 1.7, "percent_on_the_guest": 6}}}}, "DD-RSH-CAM": {"moments_and_shares": "Hirshfeld's and Voronoi's, in our DFT code", "nearest_atoms_of_the_replaced_atom_Å": {"Al": [2.65, 2.65, 2.65, 2.65]}, "by_charge": {"0": {"no_atom_moved_in_this_functional": true, "nearest_atoms_Å": {"Al": [2.03, 2.03, 2.03, 2.04]}, "guest_off_its_site_Å": 0.01, "largest_move_of_a_host_atom_Å": 0.63, "the_cell's_moment_μB": 0, "highest_filled_orbital": {"eV": -0.41, "percent_on_the_guest": 0}, "lowest_empty_orbital": {"eV": 1.74, "percent_on_the_guest": 6}}, "-1": {"is_settled": false, "nearest_atoms_Å": {"Al": [2.0, 2.0, 2.01, 2.02]}, "guest_off_its_site_Å": 0.03, "largest_move_of_a_host_atom_Å": 0.66, "the_cell's_moment_μB": 1, "moment_on_the_guest_μB": 0.06, "highest_filled_orbital": {"eV": 1.25, "percent_on_the_guest": 7}, "lowest_empty_orbital": {"eV": 1.83, "percent_on_the_guest": 5}}}}}, "structure": {"host": {"relaxed_in": "r²SCAN+rVV10", "relaxed_by": "our DFT code", "cell": {"a": 6.035}, "sites": [["Al", "4e", 0.2401, 0.2401, 0.2401], ["Sb", "3c", 0, 0.5, 0.5], ["As", "1a", 0, 0, 0]], "starting_structure": "an ordered model of a disordered alloy, made by putting other elements into a structure from the Materials Project or the Crystallography Open Database and relaxing it with the learned potential PET-OMat"}, "defect_in_r²SCAN+rVV10": {"supercell_vectors_Å": [[-6.035, -6.035, 6.035], [-6.035, 6.035, 6.035], [-6.035, 0.0, -12.07]], "the_16_nearest_atoms_from_the_guest_by_charge_Å": {"0": [["Al", -1.13, 1.19, -1.19], ["Al", 1.14, 1.19, 1.19], ["Al", -1.14, -1.19, 1.2], ["Al", 1.14, -1.19, -1.19], ["As", 0.0, -2.86, 2.86], ["As", 0.01, -2.86, -2.86], ["As", 0.0, 2.86, -2.87], ["As", 0.01, 2.86, 2.88], ["Sb", -2.91, 2.88, 0.01], ["Sb", -2.91, 0.0, -2.89], ["Sb", 2.92, 2.88, -0.01], ["Sb", 2.91, 0.01, 2.89], ["Sb", -2.9, -2.9, 0.02], ["Sb", 2.91, -2.91, -0.02], ["Sb", -2.91, -0.02, 2.94], ["Sb", 2.92, -0.02, -2.93]]}}}, "notes": {"on all the methods": ["Charges from +2 to −2 were calculated, in a supercell of 48 atoms whose images lie 10.5 Å apart. There, at one mean-value k-point, away from Γ, VASP relaxed 26 defect structures with PBEsol, and then, with r²SCAN+rVV10, the best at each charge that the defect held. A relaxation stops, often at its first step in the second functional, once it is predicted to gain under 4 meV more in the first or 8 meV in the second (16 after its first step), and that gain is counted. One that runs out of steps may have up to 50 meV left. The size correction (after Kumagai and Oba) uses a static permittivity of 11.3. Of the structures in PBEsol, 8 began from random distortions, at charges of 0 and −1. Where PBEsol left other forms near the best there, the lowest few were relaxed in r²SCAN+rVV10 too. Last, one in PBEsol began from the best structure of a nearby charge. That stage found no clearly lower state that is counted.", "An electron that might trap itself beside it wasn't sought.", "Only the nearest neighbours are listed, so longer bonds may be left out.", "Every value leaves out spin–orbit coupling, which in r²SCAN+rVV10 narrows the host's gap by 0.18 eV (16%).", "The host was relaxed with its symmetry kept. On a coarser k-mesh that both codes took, VASP's gap with the supercell's PAW files differs from our DFT code's in HSE06 by +0.018 eV (+1.3%), and in DD-RSH-CAM by +0.088 eV (+6.0%). The conduction-band bottom is set by our DFT code's gap, so depths below it from VASP's cells would change by as much against VASP's own.", "DD-RSH-CAM's share of exact exchange comes from the electronic permittivity in r²SCAN, and wasn't made self-consistent. Fitted to the screening in the random-phase approximation on r²SCAN's bands, its inverse range is 1.16 Å⁻¹.", "The search can still miss a lower structure. In 91 settled defects of a random sample, twelve further random starting structures at each charge that they held lowered the least energy at some Fermi level by over 0.1 eV in 11, in r²SCAN's first supercell. The median of those falls was 0.4 eV (17% of the gap), and the largest 1.9 eV. Counting unstable charges too, 27 of 424 states fell by over 0.1 eV. This record's values include no such further random structures.", "To scale any error here, 0.1 eV is 7% of this crystal's gap in HSE06. The tests and other runs of ours that the methods' notes cite mostly used earlier builds of the programs."], "on r²SCAN+rVV10": ["Aligned by the mean electrostatic potential, HSE06's valence-band top lies 0.26 eV below r²SCAN+rVV10's, and its conduction-band bottom 0.04 eV above r²SCAN+rVV10's, whose gap is 1.13 eV with the supercell's settings. Unless it is said below, a deep level stays put while those edges move, so its depth changes by that edge's shift.", "With r²SCAN+rVV10, VASP also relaxed the states that are stable or nearly so in a larger supercell, of 96 atoms whose images lie 14.8 Å apart, and corrected them likewise. That changed their energies by +0.01 eV at 0 and −0.13 eV at −1. In that cell they and the perfect crystal were last relaxed with four k-points in place of one, which by itself changed their energies by up to 0.01 eV, except that a state with a trapped or a widely spread carrier kept one, and takes that change from a state without it. The results include those changes, while the structures are the first cell's. Any other charge takes the change of the nearest one that was repeated. Counting from the valence-band top, the first cell alone gave no level in the gap.", "Where one more hole or electron leaves the structure and the other spins much as they were, the number of such carriers that are taken to move with their band edge grows by at most one, and beyond the stable charges it doesn't fall. ", "The defect is neutral at every Fermi level, with no level in the gap. No negative state was found to be stable in the gap (though the crossing (0/−1) lies only 0.12 eV inside the conduction band).", "At a charge of 0, it has 4 Al at 2.03 Å, where Sb had 4 Al at 2.65 Å.", "These energies put the crystal 26 meV per atom above its competing phases of other formulas, which is within the functional's error, so it is taken as level with them, which narrows the chemical potentials' range or fixes them.", "N₂ is taken as no richer than at 1000 K and 1 bar, and all else is at 0 K.", "At a charge of −1 and −2, where it isn't stable, the last carriers may be the band's own, which only so small a cell holds near the defect.", "The chemical potentials rest on energies at 0 K in r²SCAN+rVV10, by our DFT code, of the elements, the host and any competing phases, each relaxed within its symmetry and searched for lower magnetic states in small cells. Those phases were picked from lists of known and predicted crystals by earlier calculations and learned potentials' estimates, so one may have been missed. Unmeasured cells that seem to be only the host with a little of the guest weren't counted.", "The formation energy depends only on the difference between the two chemical potentials, and other pairs may give the same."], "on HSE06": ["Our DFT code then relaxed the perfect cell and three of the defect's structures in HSE06, on the same lattice but without dispersion forces. The perfect cell's atoms moved by up to 0.01 Å, which gained 0.00 eV, and the defect's structures were given the same moves beforehand. The valence-band top and the gap of 1.42 eV are HSE06's by our DFT code for the crystal's own cell, whose atoms were relaxed likewise, but on a k-mesh and with its symmetry kept. That hardly changed the gap.", "At each structure's end our DFT code searched for a lower electronic state, with the net spin free. The atoms were held in that search, so it can miss a state that is lower only once they have moved. For the states that count it found none more than 0.03 eV lower.", "With r²SCAN+rVV10, VASP also relaxed the states that are stable or nearly so in a larger supercell, of 96 atoms whose images lie 14.8 Å apart, and corrected them likewise. That changed their energies by +0.01 eV at 0 and −0.13 eV at −1. In that cell they and the perfect crystal were last relaxed with four k-points in place of one, which by itself changed their energies by up to 0.01 eV, except that a state with a trapped or a widely spread carrier kept one, and takes that change from a state without it. HSE06 wasn't run in that cell, and its energies at those charges are given the same changes. Any other charge takes the change of the nearest one that was repeated.", "The defect is neutral at every Fermi level, with no level found in the gap. No positive state was found to be stable in the gap. No negative state was found to be stable in the gap (though the crossing (0/−1) lies only 0.07 eV inside the conduction band).", "Counting from the valence-band top, the study from r²SCAN+rVV10's energies, in the same gap, has no level in the gap.", "At a charge of 0, it has 4 Al at 2.03 Å, where Sb had 4 Al at 2.65 Å.", "The defect's own relaxation in HSE06 gained 0.00 eV at 0, 0.01 eV at −1 and 0.01 eV at −2."], "on DD-RSH-CAM": ["Our DFT code then relaxed the perfect cell and three of the defect's structures in DD-RSH-CAM, on the same lattice but without dispersion forces. The perfect cell's atoms moved by up to 0.01 Å, which gained 0.00 eV, and the defect's structures were given the same moves beforehand. The valence-band top and the gap of 1.47 eV are DD-RSH-CAM's by our DFT code for the crystal's own cell, whose atoms were relaxed likewise, but on a k-mesh and with its symmetry kept. That hardly changed the gap. DD-RSH-CAM's share of exact exchange falls from 100% at short range to 10% at long range, which is the inverse of the crystal's electronic permittivity, and is half way between at 0.4 Å.", "A carrier is widely spread in the hybrid. Such an electron's level is less sure. The levels beside a charge of −1 aren't settled.", "A charge of −1 isn't counted, since its last carriers are probably the band's own, which only so small a cell holds near the defect.", "At each structure's end our DFT code searched for a lower electronic state, with the net spin free. The atoms were held in that search, so it can miss a state that is lower only once they have moved. For the states that count it found none more than 0.03 eV lower.", "With r²SCAN+rVV10, VASP also relaxed the states that are stable or nearly so in a larger supercell, of 96 atoms whose images lie 14.8 Å apart, and corrected them likewise. That changed their energies by +0.01 eV at 0 and −0.13 eV at −1. In that cell they and the perfect crystal were last relaxed with four k-points in place of one, which by itself changed their energies by up to 0.01 eV, except that a state with a trapped or a widely spread carrier kept one, and takes that change from a state without it. DD-RSH-CAM wasn't run in that cell, and its energies at those charges are given the same changes. Any other charge takes the change of the nearest one that was repeated.", "As the Fermi level rises through the gap, the defect's charge seems to go from 0 to −1. (0/−1) isn't settled, and came out 1.46 eV above the valence-band top and 0.02 eV below the conduction-band bottom. No positive state was found to be stable in the gap.", "Counting from the valence-band top, the study from r²SCAN+rVV10's energies, in HSE06's gap of 1.4 eV, has no level in the gap.", "At a charge of 0, it has 4 Al at 2.03 Å, where Sb had 4 Al at 2.65 Å. At a charge of −1, with one unpaired electron and 40% of the atoms' spin on four Al and one N, it has 4 Al at 2.00 to 2.02 Å, where Sb had 4 Al at 2.65 Å.", "The defect's own relaxation in DD-RSH-CAM gained 0.00 eV at 0, 0.01 eV at −1 and 0.01 eV at −2. At a charge of −1 a carrier has a wide orbital, which in so small a cell gains up to 0.17 eV too much by exchange with itself, so it may be bound that much less."]}, "run_times": ["HSE06 single point, with a search for lower states, in our DFT code (48 atoms): 285 s on 8 vCPUs (AMD EPYC).", "HSE06 relaxation, with a search for lower states, in our DFT code, 4 runs (48 atoms): 258 to 1,189 s each on 8 vCPUs (Intel Xeon).", "HSE06 band edges of the host in our DFT code, 2 runs (8 atoms): 9 s each on 16 vCPUs (AMD EPYC).", "HSE06 relaxation of the host's own cell in our DFT code (8 atoms): 12 s on 8 vCPUs (Intel Xeon).", "DD-RSH-CAM single point, with a search for lower states, in our DFT code (48 atoms): 646 s on 8 vCPUs (Intel Xeon).", "DD-RSH-CAM relaxation, with a search for lower states, in our DFT code, 4 runs (48 atoms): 283 to 1,028 s each on 8 vCPUs (AMD EPYC, Intel Xeon).", "DD-RSH-CAM band edges of the host in our DFT code, 2 runs (8 atoms): 29 s each on 16 vCPUs (Intel Xeon).", "DD-RSH-CAM relaxation of the host's own cell in our DFT code (8 atoms): 22 s on 8 vCPUs (Intel Xeon).", "HSE06 single point of a reference in our DFT code, 2 runs (2 atoms): 8 to 39 s each on 8 vCPUs (AMD EPYC).", "r²SCAN+rVV10 single point, with a search for lower states, in our DFT code, 2 runs (48 atoms): 101 to 115 s each on 8 vCPUs (Intel Xeon).", "r²SCAN+rVV10 single point of a reference in our DFT code, 2 runs (2 atoms): 3 to 4 s each on 8 vCPUs (AMD EPYC)."]}